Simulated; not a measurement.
{"formula": "Au12In3Al", "space_group": "P4/mmm", "property": "band gap", "method": {"name": "HSE06, without phonons or spin–orbit coupling", "program": "dft", "known_error": "In our tests HSE06 closed several narrow gaps, of up to 0.3 eV, and an optical one of 0.75 eV. A zero can also be false where the real crystal has a lower symmetry."}, "values": {"band_gap_eV": 0.0, "band_gap_with_spin_orbit_eV": null}, "structure": {"cell": {"a": 4.165, "c": 16.607}, "sites": [["Au", "1a", 0, 0, 0], ["Au", "1b", 0, 0, 0.5], ["Au", "2g", 0, 0, 0.2556], ["Au", "4i", 0, 0.5, 0.1275], ["Au", "4i", 0, 0.5, 0.3837], ["In", "1c", 0.5, 0.5, 0], ["In", "2h", 0.5, 0.5, 0.2544], ["Al", "1d", 0.5, 0.5, 0.5]], "relaxed_in": "r²SCAN", "starting_structure": "a calculated one from the Alexandria database"}, "ground_state": {"method": "r²SCAN", "program": "dft", "energy_above_hull_meV_per_atom": 44, "band_gap_eV": 0.0, "band_gap_with_spin_orbit_eV": 0.0, "magnetic_order": "none"}, "notes_on_the_results": {"notes": ["HSE06 with spin–orbit coupling wasn't run, since so plain a metal would have no gap with it either."]}, "run_times": {"this_property": ["HSE06 single point with band energies (16 atoms, 50 k-points, bands at 7 k-points): 38 s on 16 vCPUs (Intel Xeon)."]}}